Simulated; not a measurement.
{"material": "A free film of tetragonal (P4₂/nmc) Hf0.5Zr0.5O2 with (001) faces, 6 layers of cations thick, in a 1×2 cell, at its crystal's own lattice, bare", "series": ["A free film of tetragonal (P4₂/nmc) Hf0.5Zr0.5O2 with (001) faces, 6 layers of cations thick, at its crystal's own lattice, bare. What changes is the cell, in which a larger one allows more reconstructions.", "A free film of a compound in the phase tetragonal (P4₂/nmc) with (001) faces, 6 layers of cations thick, in a 1×2 cell, at its crystal's own lattice, bare. What changes is the compound."], "method": "Plane-wave PAW DFT in VASP 6.6.1, with static nuclei and a 600 eV cutoff, on a neutral periodic film of Zr12Hf12O48 with 14 Å of vacuum and a dipole correction. It was cut from the crystal's r²SCAN+rVV10 structure (indexed on a cell of 3.580, 3.580 and 5.181 Å at 90.0°, 90.0° and 90.0°), with a face of 5.063 × 10.126 Å at 90.0°. Hf and Zr fill alternate planes, which cross the film. Energies are on a 2×1 k-mesh that is shifted off Γ. Levels are on a 2×1 one with Γ, which can miss a band's edge, and so are HSE06's energies, as differences from r²SCAN+rVV10's. One-shot HSE06 is HSE06's energy and levels on r²SCAN+rVV10's orbitals, without self-consistency. There is no vibrational energy, substrate or electrode. The learned potential PET-MAD, with an electrostatic term of ours, relaxed 489 arrangements of a face on 2 cuts of the crystal, with the inside held, and then 50 whole films. With its steps, r²SCAN+rVV10 relaxed 2 structures, and this is the lowest that keeps the phase. The others ended -0.36 eV from it. No larger cell was searched, and no other phase unless the film fell into it. Every atom was free, with no symmetry. The other functionals' values are single points on that structure and on its crystal's. By our own marks, a film keeps its phase if at most a twentieth of its middle layers' bonds break, as few are new, and as vectors they lie within 0.3 Å of the crystal's on average, and keep 40% of the differences between their lengths. A bond that moves by over 1.2 Å counts as broken.", "known_errors": ["r²SCAN+rVV10's bare surface energies, as means over Wulff shapes, against 17 measured on oxides, nearly all by calorimetry on powders: 28% off on average (our mark is 25%), and 7 are too large in size; the changes between them are 79% off (mark 50%), and 37 of 49 go the right way. This missed our marks. The measurements disagree too: monoclinic ZrO2 has 3.45 J/m² by its heat of solution (Radha et al., 2009), and 1.93 by that of adsorbing water (Drazin and Castro, 2015).", "r²SCAN+rVV10's shifts of the outer atoms, against 18 from diffraction on TiO2, Al2O3, MgO and ZnO: 64% off on average (our mark is 40%), and 12 are too large in size; 16 of 18 have the right sign. This missed our marks.", "The crystals' ionisation energies in HSE06, one-shot or self-consistent, against 9 from photoemission on oxides and GaN: 7% off on average (our mark is 10%), and 3 are too large in size; the changes between them are 71% off (mark 50%), and 24 of 27 go the right way. This missed our marks.", "A search with twice the effort, from another seed, found a lower form, by over 0.02 J/m², in 0 of 40 bare films that keep their phase. The largest gain was 0.00 J/m², or 0% of their mean surface energy.", "The records give the forms so found, but a film with no such start may have missed as much.", "In PBEsol, Quantum ESPRESSO's energies for each area differ from VASP's by 1.1% on average, in 82 of our bare films.", "On average over the 306 of our bare Hf0.5Zr0.5O2 films that had both, one-shot HSE06 differs from self-consistent HSE06 by 0.2% in the energy for each area, +0.05 eV (+0.6%) in the ionisation energy and +0.13 eV (+2.4%) in the gap."], "doubts": ["Some of these results are doubtful; see the notes after them."], "thickness_at_the_crystal's_density_nm": 1.55, "r²SCAN+rVV10_phase": "Of the 96 bonds that its middle has as cut, it has broken 0, and it has made 0 new. As vectors they lie 0.05 Å from the crystal's, and have 118% of the differences between their lengths. The coordination there is 6.2. So it keeps its phase. It is only metastable, as another film that was found lies 0.36 eV a cell (15 meV per cation) lower in r²SCAN+rVV10, at the same lattice. Of the 96 bonds that that one's middle has as cut, it has broken 12, and it has made 0 new. As vectors they lie 0.45 Å from the crystal's, and have 131% of the differences between their lengths. The coordination there is 6.5. So it has left its phase, as it was cut. Of the compound's crystals that we calculated, each turned and strained to fit, the nearest to its middle is polar orthorhombic (Pca2₁), with the atoms a root-mean-square 0.11 Å off, and the next is tetragonal (P4₂/nmc), at 0.35 Å.", "energies": {"about": "The film's energy over that of its crystal, for the area of its two faces, so it's their mean.", "surface_energy_J_per_m2": {"r²SCAN+rVV10": 1.702, "r²SCAN": 1.426, "PBEsol": 1.395, "LDA": 1.704, "one-shot HSE06": 1.297, "HSE06": 1.298, "spread_as_percent_of_the_main_value": 24}, "the_compound's_usual_phase": "monoclinic (P2₁/c)", "the_film's_energy_over_that_phase's_crystal_meV_per_cation": {"r²SCAN+rVV10": 548.4, "r²SCAN": 494.0, "PBEsol": 478.5, "LDA": 538.8, "one-shot HSE06": 471.5, "HSE06": 470.5}, "its_own_crystal's_part_of_that_meV_per_cation": {"r²SCAN+rVV10": 94.5, "r²SCAN": 113.7, "PBEsol": 106.7, "LDA": 84.5, "one-shot HSE06": 125.5, "HSE06": 124.3}}, "r²SCAN+rVV10_stress": {"about": "The film's stress beyond its crystal's, as the mean of its two faces. It's positive where a face would shrink, and x is along the cell's first axis.", "surface_stress_N_per_m": {"xx": 2.04, "yy": 2.14, "xy": -5.99}}, "levels_eV": {"the_top's_vacuum_over_the_bottom's": {"r²SCAN+rVV10": 0.0, "r²SCAN": 0.0, "PBEsol": 0.0, "LDA": 0.0, "HSE06": 0.0}, "about_the_edges": "Against the vacuum beside each face. The film's own edges are its last filled and first empty levels, wherever in the film they lie. The crystal's edges are those of the bulk, placed by the mean potential at the middle layers' cations, so they leave out surface states and confinement.", "the_film's_own_edges": {"r²SCAN+rVV10": {"top": {"ionisation_energy": 7.61, "electron_affinity": 3.54}, "bottom": {"ionisation_energy": 7.61, "electron_affinity": 3.54}, "gap": 4.07}, "one-shot HSE06": {"top": {"ionisation_energy": 8.39, "electron_affinity": 3.07}, "bottom": {"ionisation_energy": 8.39, "electron_affinity": 3.08}, "gap": 5.31}, "HSE06": {"top": {"ionisation_energy": 8.34, "electron_affinity": 3.15}, "bottom": {"ionisation_energy": 8.34, "electron_affinity": 3.15}, "gap": 5.19}}, "the_crystal's_edges": {"r²SCAN+rVV10": {"top": {"ionisation_energy": 8.22, "electron_affinity": 3.41}, "bottom": {"ionisation_energy": 8.22, "electron_affinity": 3.41}, "gap": 4.81}, "one-shot HSE06": {"top": {"ionisation_energy": 8.93, "electron_affinity": 2.9}, "bottom": {"ionisation_energy": 8.93, "electron_affinity": 2.9}, "gap": 6.03}, "HSE06": {"top": {"ionisation_energy": 8.94, "electron_affinity": 3.0}, "bottom": {"ionisation_energy": 8.94, "electron_affinity": 3.0}, "gap": 5.94}}}, "r²SCAN+rVV10_structure": {"about": "Coordinations are Hoppe's effective ones, with their weighted bond lengths. An anion's charge is Bader's, with its hydrogens'. A face's anions are those down to 1.2 Å under its outer layer of cations.", "space_group_within_0.05_A": "P1", "its_cut_leaves_two_like_faces": true, "the_crystal": {"coordination": 6.7, "bond_A": 2.15, "bader_charge_e": 2.68, "anions": ["16 O on 4 cations at 2.22 Å, -1.34 e"]}, "layers_of_cations_from_the_top": {"coordination": [4.7, 5.8, 6.2, 6.2, 5.8, 4.7], "bond_A": [2.049, 2.11, 2.13, 2.13, 2.11, 2.049], "bader_charge_e": [2.6, 2.66, 2.67, 2.67, 2.66, 2.6]}, "spacings_between_them_A": [2.639, 2.614, 2.605, 2.614, 2.639], "their_changes_from_the_crystal's_percent": [1.9, 0.9, 0.6, 0.9, 1.9], "each_face's_anions_and_any_foreign_ones_inside": {"top": ["4 O on 2 cations at 2.02 Å, -1.27 e", "4 O on 4 cations at 2.25 Å, -1.33 e"], "bottom": ["4 O on 2 cations at 2.02 Å, -1.27 e", "4 O on 4 cations at 2.25 Å, -1.33 e"]}, "cell_A": [[5.063, 0.0, 0.0], [0.0, 10.126, 0.0], [0.0, 0.0, 29.0]], "fractional_positions": {"O": "0.7393 0.1256 0.7584; 0.7393 0.6256 0.7584; 0.2307 0.8801 0.7584; 0.2307 0.3801 0.7583; 0.2403 0.1300 0.6939; 0.2402 0.6301 0.6939; 0.7291 0.8758 0.6938; 0.7291 0.3758 0.6938; 0.7463 0.1239 0.6685; 0.7462 0.6239 0.6685; 0.2214 0.8829 0.6684; 0.2214 0.3829 0.6684; 0.2342 0.1312 0.6008; 0.2342 0.6312 0.6008; 0.7305 0.8782 0.6008; 0.7304 0.3782 0.6008; 0.7359 0.6296 0.5795; 0.7359 0.1296 0.5795; 0.2293 0.8803 0.5795; 0.2293 0.3803 0.5794; 0.7358 0.8808 0.5101; 0.7358 0.3808 0.5101; 0.2335 0.6292 0.5101; 0.2335 0.1292 0.5101; 0.7362 0.6309 0.4899; 0.7362 0.1309 0.4899; 0.2340 0.8793 0.4898; 0.2340 0.3793 0.4898; 0.2333 0.6319 0.4205; 0.2334 0.1319 0.4205; 0.7404 0.3813 0.4205; 0.7403 0.8813 0.4205; 0.7356 0.6303 0.3993; 0.7356 0.1303 0.3993; 0.2395 0.8832 0.3991; 0.2397 0.3832 0.3991; 0.2282 0.6342 0.3316; 0.2283 0.1342 0.3316; 0.7527 0.3755 0.3315; 0.7526 0.8755 0.3315; 0.7361 0.6272 0.3063; 0.7362 0.1272 0.3063; 0.2471 0.8813 0.3060; 0.2472 0.3813 0.3060; 0.2374 0.1315 0.2416; 0.2374 0.6315 0.2416; 0.7459 0.8770 0.2416; 0.7460 0.3770 0.2416", "Zr": "0.4852 0.2527 0.7280; 0.4852 0.7527 0.7280; 0.4816 0.0045 0.6354; 0.4816 0.5045 0.6354; 0.4835 0.7556 0.5451; 0.4835 0.2556 0.5451; 0.4842 0.0054 0.4549; 0.4842 0.5054 0.4549; 0.4871 0.7566 0.3646; 0.4872 0.2566 0.3646; 0.4920 0.0042 0.2720; 0.4920 0.5042 0.2720", "Hf": "0.9850 0.0028 0.7241; 0.9849 0.5028 0.7241; 0.9813 0.7544 0.6347; 0.9813 0.2544 0.6347; 0.9836 0.0056 0.5448; 0.9836 0.5057 0.5448; 0.9840 0.2552 0.4552; 0.9840 0.7553 0.4552; 0.9864 0.5067 0.3653; 0.9864 0.0067 0.3653; 0.9917 0.2542 0.2759; 0.9916 0.7542 0.2759"}}, "notes_on_the_results": {"doubts": ["It isn't the lowest form, as in the face's smallest cell a film that we count as having left this phase lies 0.13 J/m² lower in r²SCAN+rVV10.", "No barrier towards the lower film was calculated, so this one may only rest on a shoulder on the way there."]}, "run_times": ["a crystal's r²SCAN+rVV10 relaxation in VASP, with steps from PET-MAD, 6 runs (12 to 24 atoms): 246 to 776 s each on 16 vCPUs (AMD EPYC, Intel Xeon).", "a search of the faces with the learned potential PET-MAD, 5 runs (36 to 72 atoms): 181 to 497 s each on 16 vCPUs (AMD EPYC, Intel Xeon).", "a film's r²SCAN+rVV10 relaxation in VASP, with steps from PET-MAD, 4 runs (36 to 72 atoms): 486 to 1,048 s each on 16 vCPUs (AMD EPYC, Intel Xeon).", "relaxations with the learned potential PET-MAD, 3 runs (36 to 72 atoms): 46 to 50 s each on 8 vCPUs (AMD EPYC, Intel Xeon).", "a film's single points in VASP, in r²SCAN+rVV10, r²SCAN, PBEsol and the LDA, with Bader's charges by critic2 (72 atoms): 1,412 s on 16 vCPUs (AMD EPYC).", "a film's one-shot HSE06 single point in VASP, after one in r²SCAN+rVV10 (72 atoms): 892 s on 16 vCPUs (AMD EPYC).", "a film's HSE06 single point in VASP, after one in r²SCAN+rVV10 (72 atoms): 4,879 s on 32 vCPUs (AMD EPYC).", "a crystal's single points in VASP, in r²SCAN+rVV10, r²SCAN, PBEsol and the LDA, with Bader's charges by critic2 (24 atoms): 454 s on 8 vCPUs (AMD EPYC).", "a crystal's one-shot HSE06 single point in VASP, after one in r²SCAN+rVV10 (24 atoms): 136 s on 16 vCPUs (AMD EPYC).", "a crystal's HSE06 single point in VASP, after one in r²SCAN+rVV10, 3 runs (12 to 24 atoms): 662 to 1,225 s each on 32 vCPUs (AMD EPYC, Intel Xeon).", "a crystal's single points in VASP, in r²SCAN+rVV10, r²SCAN, PBEsol and the LDA, with Bader's charges by critic2, 2 runs (12 atoms): 173 to 322 s each on 16 vCPUs (AMD EPYC).", "a crystal's one-shot HSE06 single point in VASP, after one in r²SCAN+rVV10, 2 runs (12 atoms): 121 to 210 s each on 8 vCPUs (AMD EPYC, Intel Xeon)."]}